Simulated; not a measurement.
{"conductor": "Al (fcc)", "space_group": "Fm-3m (225)", "shape": "a free-standing (111) film", "atoms_in_the_bare_cut's_repeat": "Al3", "cover_on_the_upper_face": "N", "nominal_thickness_nm_at_r²SCAN's_lattice": 0.69, "series": ["The (111) films of Al (fcc), with N on the upper face", "Covers on the 0.69 nm (111) film of Al (fcc)"], "about": "The ballistic conductance counts the channels that are open along the current, with the atoms at rest. It's the most that this perfect periodic structure could pass, with ideal contacts, and isn't a resistivity: a real line conducts far less once it's longer than a mean free path, and roughness can scatter its surface's states most.", "method": "Plane-wave PAW DFT in VASP, in r²SCAN, PBEsol and RPBE, at 450 eV, with the datasets N and Al, about 13 Å of vacuum and no dipole correction. The structure is r²SCAN's, and in PBEsol and RPBE it's scaled evenly to that method's own bulk volume, without being relaxed again. The self-consistent run, which gives the work function, has a Gaussian smearing of 0.06 eV, and k-points that span 96 Å or more. In its fixed potential we took the bands and their slopes at 1885 k-points in r²SCAN, on a mesh that is 4 times as fine near the Fermi level. Our own script then continued each level linearly across its cell of that mesh, found the chemical potential at 300 K, and averaged the number of open channels over the electrons' energies. The bulk's values are calculated likewise, along the same direction. The nominal thickness is that of a layer that holds the conductor's atoms at the bulk's mean volume for an atom. The adsorption energy is over the bare film and half of a molecule of N2, at 0 K and with no zero-point energy, so a negative one binds. 1 fΩ m² is 10⁻¹⁵ Ω m², and one quantum is 77.5 µS.", "structure_found_by": "It's a flat cut through the crystal. It keeps r²SCAN's bulk lattice along its plane, in the shortest repeat. PBEsol relaxed all its atoms, both as cut and from a shaken start with no symmetry. The shaken one ended no lower, to within 4 meV, so r²SCAN then relaxed the other. Longer repeats and other packings weren't searched, so it needn't be the lowest form, and a real film might reconstruct or break up. One N atom in each 2 of those repeats was then set on the upper face at 7 places in turn, and the whole film was shaken and relaxed in PBEsol. Those ended up to 0.09 eV apart, and r²SCAN relaxed the lowest, in any symmetry that it nearly had and that cost it no energy. It did the same for the next that was over 0.02 eV higher, and this is the lower of the two. The last of those places is where it had ended on a film of another thickness. Other coverages and orders weren't tried. The cover has one atom in every 2 repeats of the bare film, or 7.3 per nm². It's perfectly ordered, so it changes the bands but scatters nothing. Its atoms lie 2.8 Å apart, in rows that are 4.9 Å apart and run at 60° to [10-1] and 30° to [1-21]. r²SCAN's relaxation has 0.1 eV of smearing, and k-points that span 40 Å or more. With those it also tried a start with parallel moments and one with mixed signs. No moment of 0.1 μB stayed that lowers the cell by 3 meV, so the final runs start with no spin.", "tests": "Our sums gave free electrons' exact conductance within 1% in one, two and three dimensions, but they can miscount at a node or a small gap, usually upwards, unless the mesh there is very fine. Several metals' bulk conductances are within about 1% of those that a second code, our DFT code, gave by another method, and CoSi's and CuAl2's within 3%. A finer mesh moved most tested bulks' by at most about 1%. In seven films, of Cu, Ru, Mo, NiAl, MoP, CoSi and NbAs, a cutoff of 600 eV, 5 Å more vacuum, denser k-points or a finer mesh for the bands moved r²SCAN's conductance by at most 1.1%, its excess energy by 0.4% and its work function by 0.03 eV (0.7%). ", "lab_check": "The conductance hasn't been checked against measurements. The work functions missed our check, on 24 clean faces of ten elements, in films of 1.5 nm or more, against Derry, Kern and Worth's recommended values (as arXiv:1902.07811 quotes them). On average r²SCAN's were 0.28 eV (5.9%) off, PBEsol's 0.20 eV (4.2%) and RPBE's 0.41 eV (8.7%), mostly too low, where our mark was 5%. Their changes between faces were 38 to 43% off, against a mark of 35%, though about 89% had the right sign.", "doubts": ["Some of these results are doubtful; see the notes after them."], "results": {"r²SCAN": {"ballistic_conductance_along": {"[10-1]": {"in_quanta_of_2e2_over_h_per_nm_of_width": 7.77, "per_area_of_the_cross_section_per_fOhm_m2": 0.872, "the_bulk's_per_fOhm_m2": 1.37, "over_the_bulk's": 0.635, "over_the_bare_film's": 0.714, "quanta_with_the_chemical_potential_shifted_by_eV": {"-0.2": 6.53, "-0.1": 7.15, "+0.1": 8.06, "+0.2": 7.79}, "conductivity_over_the_bulk's_if_all_states_had_one_lifetime": 0.376}, "[1-21]": {"in_quanta_of_2e2_over_h_per_nm_of_width": 8.65, "per_area_of_the_cross_section_per_fOhm_m2": 0.971, "the_bulk's_per_fOhm_m2": 1.42, "over_the_bulk's": 0.682, "over_the_bare_film's": 0.762, "quanta_with_the_chemical_potential_shifted_by_eV": {"-0.2": 7.54, "-0.1": 8.14, "+0.1": 8.92, "+0.2": 8.69}, "conductivity_over_the_bulk's_if_all_states_had_one_lifetime": 0.407}}, "density_of_states_at_the_chemical_potential_per_eV_and_atom_of_the_conductor": 0.429, "the_bulk's_density_of_states": 0.375, "mean_of_the_two_faces'_work_functions_eV": 4.22, "adsorption_energy_eV_per_atom": -1.41}, "PBEsol": {"lengths_scaled_by": 1.0072, "ballistic_conductance_along": {"[10-1]": {"in_quanta_of_2e2_over_h_per_nm_of_width": 7.83, "per_area_of_the_cross_section_per_fOhm_m2": 0.872, "the_bulk's_per_fOhm_m2": 1.46, "over_the_bulk's": 0.599, "over_the_bare_film's": 0.674, "quanta_with_the_chemical_potential_shifted_by_eV": {"-0.2": 6.7, "-0.1": 7.18, "+0.1": 8.19, "+0.2": 7.78}, "conductivity_over_the_bulk's_if_all_states_had_one_lifetime": 0.359}, "[1-21]": {"in_quanta_of_2e2_over_h_per_nm_of_width": 8.6, "per_area_of_the_cross_section_per_fOhm_m2": 0.957, "the_bulk's_per_fOhm_m2": 1.5, "over_the_bulk's": 0.638, "over_the_bare_film's": 0.714, "quanta_with_the_chemical_potential_shifted_by_eV": {"-0.2": 7.64, "-0.1": 8.16, "+0.1": 9.01, "+0.2": 8.63}, "conductivity_over_the_bulk's_if_all_states_had_one_lifetime": 0.387}}, "density_of_states_at_the_chemical_potential_per_eV_and_atom_of_the_conductor": 0.464, "the_bulk's_density_of_states": 0.405, "mean_of_the_two_faces'_work_functions_eV": 4.21, "adsorption_energy_eV_per_atom": -1.3}, "RPBE": {"lengths_scaled_by": 1.0187, "ballistic_conductance_along": {"[10-1]": {"in_quanta_of_2e2_over_h_per_nm_of_width": 7.8, "per_area_of_the_cross_section_per_fOhm_m2": 0.859, "the_bulk's_per_fOhm_m2": 1.44, "over_the_bulk's": 0.596, "over_the_bare_film's": 0.674, "quanta_with_the_chemical_potential_shifted_by_eV": {"-0.2": 6.77, "-0.1": 7.07, "+0.1": 8.13, "+0.2": 7.69}, "conductivity_over_the_bulk's_if_all_states_had_one_lifetime": 0.359}, "[1-21]": {"in_quanta_of_2e2_over_h_per_nm_of_width": 8.51, "per_area_of_the_cross_section_per_fOhm_m2": 0.937, "the_bulk's_per_fOhm_m2": 1.48, "over_the_bulk's": 0.632, "over_the_bare_film's": 0.711, "quanta_with_the_chemical_potential_shifted_by_eV": {"-0.2": 7.71, "-0.1": 8.04, "+0.1": 8.93, "+0.2": 8.52}, "conductivity_over_the_bulk's_if_all_states_had_one_lifetime": 0.385}}, "density_of_states_at_the_chemical_potential_per_eV_and_atom_of_the_conductor": 0.469, "the_bulk's_density_of_states": 0.411, "mean_of_the_two_faces'_work_functions_eV": 4.11, "adsorption_energy_eV_per_atom": -0.84}}, "agreement_on_the_conductance_per_area": {"[10-1]": {"range_across_methods_as_percent_of_their_mean": 2, "it_is": "below the bulk's in every method"}, "[1-21]": {"range_across_methods_as_percent_of_their_mean": 4, "it_is": "below the bulk's in every method"}}, "inside_the_film": {"about": "In r²SCAN. The shares of the conductance along [10-1] weigh each state by its projections on the atoms' spheres, which favour d orbitals.", "layers": 3, "spacings_of_the_top_layers_in_the_bulk_and_here_A": [[2.303, 2.736], [2.303, 2.42]], "the_cover": {"atoms_per_nm2": 7.3, "height_over_the_conductor's_highest_atom_A": -1.05, "bonds_within_1.25_times_its_shortest_A": {"Al": [1.86, 1.86, 1.86, 1.93]}, "percent_of_the_conductance": 10.3}, "percent_of_the_conductance_by_layer_from_the_top": [["Al2", 21.2], ["Al2", 32.2], ["Al2", 36.3]]}, "structure_in_r²SCAN": {"repeat_A": [[4.2303, 2.4424, 0.0], [-1.4101, 2.4424, 0.0]], "currents'_directions": {"[10-1]": [1.0, 0.0, 0.0], "[1-21]": [0.0, -1.0, 0.0]}, "atoms_A": [["Al", 3.319, 1.921, 6.996], ["Al", 0.944, 0.55, 9.938], ["Al", -0.115, -0.062, 12.9], ["Al", 4.732, 4.365, 7.462], ["Al", 2.462, 3.054, 9.36], ["Al", 1.557, 2.532, 11.87], ["N", 1.208, 0.702, 11.848]]}, "notes_on_the_results": {"doubts": ["Another buckling of this thin film may be slightly lower, and could have other conductances and another work function.", "An atom moved by 0.9 Å from the bare film, so this has partly rebuilt itself, and may no longer have the named faces or the crystal's packing."]}, "run_times": ["r²SCAN relaxation of a bulk crystal, in VASP, 2 runs (1 atoms): 12 to 28 s each on 16 vCPUs (AMD EPYC).", "r²SCAN bands of a bulk crystal, in VASP (1 atoms): 173 s on 16 vCPUs (AMD EPYC).", "PBEsol relaxation of a bulk crystal, in VASP, 2 runs (1 atoms): 6 to 7 s each on 16 vCPUs (AMD EPYC).", "PBEsol bands of a bulk crystal, in VASP (1 atoms): 65 s on 16 vCPUs (AMD EPYC).", "RPBE relaxation of a bulk crystal, in VASP, 2 runs (1 atoms): 6 to 8 s each on 16 vCPUs (AMD EPYC).", "RPBE bands of a bulk crystal, in VASP (1 atoms): 56 s on 16 vCPUs (AMD EPYC).", "PBEsol relaxation of a film, in VASP, 11 runs (3 to 7 atoms): 11 to 590 s each on 16 vCPUs (AMD EPYC, Intel Xeon).", "r²SCAN relaxation of a film, in VASP, 3 runs (3 to 7 atoms): 45 to 653 s each on 16 vCPUs (AMD EPYC).", "r²SCAN single point of a film, in VASP, 7 runs (3 to 7 atoms): 41 to 266 s each on 16 vCPUs (AMD EPYC, Intel Xeon).", "r²SCAN bands of a film, in VASP, 2 runs (3 to 7 atoms): 410 to 2,129 s each on 16 vCPUs (Intel Xeon).", "r²SCAN single point of a bulk crystal, in VASP (1 atoms): 369 s on 16 vCPUs (Intel Xeon).", "PBEsol bands of a film, in VASP, 2 runs (3 to 7 atoms): 186 to 1,041 s each on 16 vCPUs (AMD EPYC).", "PBEsol single point of a bulk crystal, in VASP (1 atoms): 59 s on 16 vCPUs (AMD EPYC).", "RPBE bands of a film, in VASP, 2 runs (3 to 7 atoms): 134 to 1,042 s each on 16 vCPUs (AMD EPYC).", "RPBE single point of a bulk crystal, in VASP (1 atoms): 100 s on 16 vCPUs (Intel Xeon).", "PBEsol relaxation of a film, in VASP, which ended unfinished (7 atoms): 709 s on 16 vCPUs (AMD EPYC).", "r²SCAN relaxation of a film, in VASP, which ended unfinished (7 atoms): 1,402 s on 16 vCPUs (AMD EPYC).", "r²SCAN relaxation of a molecule, in VASP, 2 runs (2 atoms): 21 to 35 s each on 16 vCPUs (AMD EPYC).", "r²SCAN single point of a molecule, in VASP (2 atoms): 20 s on 16 vCPUs (AMD EPYC).", "PBEsol single point of a film, in VASP (3 atoms): 45 s on 16 vCPUs (AMD EPYC).", "PBEsol relaxation of a molecule, in VASP, 2 runs (2 atoms): 8 to 25 s each on 16 vCPUs (AMD EPYC, Intel Xeon).", "PBEsol single point of a molecule, in VASP (2 atoms): 11 s on 16 vCPUs (AMD EPYC).", "RPBE single point of a film, in VASP (3 atoms): 40 s on 16 vCPUs (AMD EPYC).", "RPBE relaxation of a molecule, in VASP, 2 runs (2 atoms): 7 to 18 s each on 16 vCPUs (AMD EPYC, Intel Xeon).", "RPBE single point of a molecule, in VASP (2 atoms): 19 s on 16 vCPUs (AMD EPYC)."]}